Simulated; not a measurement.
{"formula": "Ir11Zn6B6", "space_group": "Pmmm", "property": "orbital make-up of the electronic states", "method": {"name": "r²SCAN, with Löwdin's projections of the states", "program": "our DFT code", "known_error": "In our tests on 61 crystals, our DFT code and VASP agreed within 0.05 eV on a centre and 1 point on a share nine times in ten, but another choice of orbitals often changes a share by 10 to 60% of itself, and typically moves a centre by 0.1 eV, or by 0.3 for an early metal's d and 0.7 for a metal's p."}, "notes": ["Our DFT code projects the states on free atoms' orbitals, made orthogonal by Löwdin's method, and our own script averages over energy, so counts and shares are approximate.", "A shell's centre is the mean energy of the middle 80% of its filled states, over all its element's atoms, and its marks are the means around their 10% and 90% points. Its count includes its share of the bonds, so a formally empty shell has one too.", "In our tests against measurement (in arXiv:1505.05245 and arXiv:2007.11150), r²SCAN put the d states of Zn and Cd 1.6 to 3.2 eV too high.", "Energies are from the Fermi level, and states are counted down to −12 eV, or −17 for Zn 3d and B 2p. A shell may have gaps between its marks, so its centre is a mean and needn't be a level. Weight in a distant band can pull a mark far out, and the centre too.", "Densities of states are of both spins, and are converged to about 5%, except beside narrow peaks and in dips. Those at the Fermi level are averaged over about 0.1 eV, so beside a steep edge they take in its tail.", "The rest of the states lies in shells that aren't named, such as most elements' outer s, or in no orbital, as between the atoms. Most metals' empty p shells aren't projected on, so their neighbours' counts and shares take in part of that weight.", "These states are calculated without spin–orbit coupling, which would split Ir 5d."], "structure": {"cell": {"a": 2.868, "b": 8.595, "c": 11.345}, "sites": [["Ir", "1a", 0, 0, 0], ["Ir", "2r", 0, 0.5, 0.3186], ["Ir", "4u", 0, 0.1746, 0.3578], ["Ir", "4u", 0, 0.2891, 0.1238], ["Zn", "1d", 0.5, 0, 0.5], ["Zn", "1f", 0.5, 0.5, 0], ["Zn", "2p", 0.5, 0.3545, 0.5], ["Zn", "2s", 0.5, 0, 0.2098], ["B", "2o", 0.5, 0.1933, 0], ["B", "4v", 0.5, 0.3156, 0.2703]], "relaxed_in": "r²SCAN", "starting_structure": "a calculated one from the Materials Project"}, "values": {"filled_shells": {"Ir 5d": {"electrons_per_atom": 8.1, "centre_eV": -3.74, "lower_mark_eV": -7.4, "upper_mark_eV": -1.2}, "Zn 3d": {"electrons_per_atom": 10.0, "centre_eV": -7.53, "lower_mark_eV": -8.1, "upper_mark_eV": -6.5}, "B 2p": {"electrons_per_atom": 2.6, "centre_eV": -5.71, "lower_mark_eV": -8.8, "upper_mark_eV": -2.1}}, "states_at_the_fermi_level_per_eV_per_atom": 0.18, "mean_states_per_eV_per_atom_in_ranges_from_the_fermi_level": {"−1.5 to 0 eV": 0.45, "−0.3 to 0 eV": 0.2, "0 to 0.3 eV": 0.19, "0 to 1.5 eV": 0.32}, "shares_at_the_fermi_level_percent": {"Ir 5d": 72, "B 2p": 8, "Zn 3d": 1, "the rest": 19}, "states_at_the_fermi_level_per_eV_per_atom_of_its_element": {"Ir 5d": 0.27, "Zn 3d": 0.008, "B 2p": 0.054}}, "ground_state": {"method": "r²SCAN", "program": "our DFT code", "energy_above_hull_meV_per_atom": 13, "magnetic_order": "none"}, "notes_on_the_results": {"notes": ["Within 1.5 eV of the Fermi level the density of states, per eV and atom and averaged over about 0.1 eV, is highest (0.83) at −1.40 eV. Within 1.5 eV of the Fermi level it is lowest (0.18) at +0.35 eV."]}, "run_times": {"this_property": ["Our DFT code, r²SCAN single point with density of states (23 atoms, 144 k-points, 1,104-point k-mesh for the density of states): 91 s on 16 vCPUs (Intel Xeon)."]}}